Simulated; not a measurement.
{"formula": "Al2Am6SiS14", "space_group": "P3", "property": "magnetic ground state among collinear orders", "method": {"name": "r²SCAN", "program": "dft", "known_error": "On compounds of Ce, Yb and the actinides in our tests, it told rightly whether a magnet has a net moment or is an antiferromagnet in 29 of 41, and gave moments to 30 of 43 that have no magnetic order."}, "notes": ["The moments are spins alone, and a site's is that within a sphere whose radius is about 0.4 of its atom's shortest bond.", "A label such as Am1 counts that element's sites, in the structure's order.", "The values with spin–orbit coupling rest on a further run, with no atom moved and the spins started along c. All the others leave it out.", "Nearly all the compounds of Am from which the hull is built are copies of like elements' compounds, so a missing competing phase is likelier than usual.", "A partly filled 5f shell has several states in r²SCAN, and a calculation can end in one that is up to 0.1 eV per atom above the lowest, with another gap and another ranking of the magnetic orders. In our tests against measurement, r²SCAN bound trivalent americium too weakly, by about 0.8 eV for each Am atom, and tetravalent by 0.4. So it can make americium divalent where it really isn't.", "The moments on americium are the spins alone, without the orbital moment. In trivalent americium, the usual kind, the orbital moment cancels the spin, so americium may really have no moment.", "r²SCAN puts the filled 5f levels of americium too high and the empty ones too low, so the real gap may be much wider than r²SCAN's."], "caution": "Some of these results are doubtful; see the notes after them.", "values": {"magnetic_order": "ferromagnetic", "kind_of_order_is_decided_in_this_method": true, "net_moment_μB_per_formula_unit": 36.0, "magnetisation_T": 0.83, "site_moments_μB": {"Am1": 5.88, "Am2": 5.86, "S1": -0.08, "S2": -0.04, "S3": -0.11, "S4": -0.12, "S5": -0.08, "S6": -0.05}, "with_spin_orbit": {"sizes_of_spin_moments_μB": {"Am": 5.66}, "net_spin_moment_μB_per_formula_unit": 35.04}, "without_it_on_the_same_k_points": {"sizes_of_spin_moments_μB": {"Am": 5.87}, "net_spin_moment_μB_per_formula_unit": 36.0}, "list_of_orders": [{"order": "parallel spins", "energy_meV_per_magnetic_atom": 0}, {"order": "spins opposed in none of the Am1–Am2 pairs at 4.25 Å, none at 4.34 Å, none at 4.37 Å, 2/3 of the Am1–Am1 pairs at 4.55 Å, 2/3 of the Am1–Am2 pairs at 5.43 Å, none of the Am1–Am1 pairs at 5.50 Å and 2/3 of the Am1–Am2 pairs at 5.50 Å", "energy_meV_per_magnetic_atom": 15.4}, {"order": "spins opposed in none of the Am1–Am2 pairs at 4.25 Å, all at 4.34 Å, none at 4.37 Å, none of the Am1–Am1 pairs at 4.55 Å, none of the Am1–Am2 pairs at 5.43 Å, none of the Am1–Am1 pairs at 5.50 Å and all of the Am1–Am2 pairs at 5.50 Å", "energy_meV_per_magnetic_atom": 17.1}]}, "structure": {"cell": {"a": 9.928, "c": 5.941}, "sites": [["Al", "1a", 0, 0, 0], ["Al", "1b", "1/3", "2/3", 0.1183], ["Am", "3d", 0.1053, 0.3008, 0.4231], ["Am", "3d", 0.4619, 0.4287, 0.9343], ["Si", "1c", "2/3", "1/3", 0.5083], ["S", "1a", 0, 0, 0.6248], ["S", "1c", "2/3", "1/3", 0.154], ["S", "3d", 0.1035, 0.5751, 0.354], ["S", "3d", 0.182, 0.4297, 0.8913], ["S", "3d", 0.2377, 0.1461, 0.1501], ["S", "3d", 0.442, 0.1889, 0.6483]], "relaxed_in": "r²SCAN", "starting_structure": "a guess, made by putting other elements into another crystal's structure, with its cell estimated from like compounds, by learned potentials and a fit to DFT's volumes"}, "ground_state": {"method": "r²SCAN", "program": "dft", "energy_above_hull_meV_per_atom": 14}, "notes_on_the_results": {"notes": ["By their coarse meshes of k-points, the list's energies can be several meV off.", "The pairs that S bridges at over 140° are Am–S–Am at 5.43 to 5.54 Å (145 to 158°).", "This is the lowest state found from 11 collinear starts. The list's distances and energies, per Am, are from rougher runs with fewer k-points, on the structure relaxed from parallel spins. With the full k-points, and relaxed only where that promised a gain, the best other state lies 15.4 meV per Am higher. The list leaves out further states, from +24 up."]}}